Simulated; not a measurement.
{"formula": "CuFe2S3", "space_group": "Pnma", "property": "the elastic constants, and the bulk, shear and Young's moduli, in HSE06", "method": {"name": "small strains in HSE06, starting from the crystal as relaxed in HSE06", "program": "dft", "run_in": "HSE06", "as_run": ["The DFT code strained the relaxed crystal in HSE06. Its stresses aren't corrected for its coarse k-mesh, since we make no such correction for a magnetic insulator."], "in_general": "The crystal is relaxed in HSE06, with D3 dispersion if its ground state is in HSE06+D3 or has layers, chains or molecules, and strained slightly along each independent direction, in its magnetic order. Each cell's atoms are relaxed on a coarse k-mesh, and r²SCAN's change of stress on a fine one corrects for that, except in magnetic, correlated or nearly gapless insulators. The moduli are Hill's means at 0 K. The DFT code relaxes the crystal and each strained cell's atoms, and gives the stresses. Our own scripts combine them and fit the constants."}, "notes": ["The DFT code strained the relaxed crystal in HSE06. Its stresses aren't corrected for its coarse k-mesh, since we make no such correction for a magnetic insulator."], "values": {"bulk_modulus_in_HSE06_in_GPa": 64, "shear_modulus_in_HSE06_in_GPa": 23, "Young's_modulus_in_HSE06_in_GPa": 62}, "structure": {"cell": {"a": 6.313, "b": 11.223, "c": 6.542}, "sites": [["Cu", "4c", 0.1281, 0.25, 0.0847], ["Fe", "8d", 0.1393, 0.0862, 0.5818], ["S", "4c", 0.2633, 0.25, 0.4135], ["S", "8d", 0.2273, 0.586, 0.41]], "relaxed_in": "HSE06", "starting_structure": "a measured one from the Crystallography Open Database"}, "notes_on_the_results": {"notes": ["Elastic constants in GPa (atoms relaxed under strains of about 1%, x along a and y in the plane of a and b): C₁₁ = 96.1, C₁₂ = 41.1, C₁₃ = 44.3, C₂₂ = 102, C₂₃ = 53.5, C₃₃ = 102, C₄₄ = 23.2, C₅₅ = 22.9, C₆₆ = 18.3.", "A polycrystal, by Hill's mean: bulk modulus 64.0 GPa, shear modulus 23.3 GPa, Young's modulus 62.3 GPa, Poisson's ratio 0.34."]}, "run_times": {"this_calculation": ["HSE06 relaxation in a fixed cell for the elastic constants, 7 runs (24 atoms, 18 k-points, spin-polarised): from 1.9 min to 3.8 min (both of those: 4 steps) on 16 vCPUs, summing to 22 min."]}}